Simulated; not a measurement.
{"formula": "TiFeH", "space_group": "Pmma", "property": "magnetic moments under pressure", "method": {"name": "r²SCAN, from cells of slightly less and more volume with the shape and atoms relaxed, at 0 K", "program": "dft", "known_error": "In our tests of r²SCAN on three strongly magnetic metals, the net moment's fall with pressure was within 12% of the measured one in two of them, but three times too small in YFe₂, and in 29 crystals whose d ln m/d ln V was 1 or more, another meta-GGA found no magnetic order in half, and typically differed by a factor of two in the rest."}, "notes": ["The remaining notes are on the crystal's structure and ground state.", "r²SCAN can give a metal moments that are too large, or that the real one lacks, and can choose the wrong order."], "structure": {"cell": {"a": 4.392, "b": 2.996, "c": 4.451}, "sites": [["Ti", "2e", 0.25, 0, 0.2534], ["Fe", "2f", 0.25, 0.5, 0.7084], ["H", "2b", 0, 0.5, 0]], "relaxed_in": "r²SCAN", "starting_structure": "a calculated one from the Materials Project"}, "values": {"log_moment_slope_with_log_volume": 3.06, "hydrostatic_bulk_modulus_GPa": 137}, "ground_state": {"method": "r²SCAN", "program": "dft", "energy_above_hull_meV_per_atom": 124, "magnetic_order": "ferromagnetic"}, "notes_on_the_results": {"notes": ["With 2% less and more volume (steps of 0.02 in ln V), and the shape and atoms relaxed, in the same magnetic order, the pressure changes by +2.86 and −2.63 GPa, which is a bulk modulus of 137 GPa. Each 1% of volume changes a by 0.39%, b by 0.31% and c by 0.30%.", "The integral of the spin density's size, which is 0.95 μB per atom, changes by −6.27% when squeezed and by +5.96% when stretched, so d ln m/d ln V is 3.06. The net moment changes by −0.022 and +0.028 μB per formula unit."]}, "run_times": {"this_property": ["r²SCAN relaxation in a fixed cell, 6 runs (6 atoms, 1,408 k-points, spin-polarised): from 12 s (1 step) to 19 s (4 steps) on 16 vCPUs (AMD EPYC), summing to 91 s."]}}